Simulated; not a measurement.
{"formula": "Ni2CoSb", "space_group": "P4/mmm", "property": "magnetocrystalline anisotropy and orbital moments", "method": {"name": "r²SCAN with spin–orbit coupling, in the projected form, by second variation, summed by tetrahedra, without the spins' canting", "program": "dft", "known_error": "On 20 ferromagnetic metals in our tests, given their measured structures and orders, it had the measured easy direction for 16 and the anisotropy constant within a factor of two for 10, but another order can reverse its sign. r²SCAN has no unique form for spins that can tilt. On 60 random magnets with small cells, in the DFT code but with smearing, older PAW data and coarser k-meshes, the spin–orbit part in its multicollinear form, which we trust less, differed from the projected form's by a median of 21%, and had the other sign for 6."}, "notes": ["The anisotropy field is 2K/M, the magnetic hardness is √(K/μ₀M²), and the bound on the energy product is for a coercivity as large as that field.", "The anisotropy is for 0 K, and includes the dipolar energy. We haven't tested the orbital moments against measurements.", "The remaining notes are on the crystal's structure and ground state.", "r²SCAN puts the magnetic metals Cr, Fe and Co too low in energy beside many of their compounds, so one that has been made can seem unstable, most of all where that element is among its competing phases.", "r²SCAN can give a metal moments that are too large, or that the real one lacks, and can choose the wrong order."], "values": {"anisotropy_constant_MJ_per_m3": 0.53, "anisotropy_energy_meV_per_magnetic_atom": 0.17, "easy_axis": "c", "direction_is_clear_of_the_k_point_error": true, "anisotropy_field_T": 2.9, "magnetic_hardness_parameter": 1.81, "bound_on_the_energy_product_kJ_per_m3": 40, "spin_magnetisation_T": 0.45, "orbital_moments_μB": {"spins along c": {"Ni": 0.03, "Co": 0.047, "Sb": 0.002}, "spins along a": {"Ni": 0.016, "Co": 0.064, "Sb": 0.003}}}, "structure": {"cell": {"a": 3.673, "c": 3.768}, "sites": [["Ni", "2e", 0, 0.5, 0.5], ["Co", "1a", 0, 0, 0], ["Sb", "1c", 0.5, 0.5, 0]], "relaxed_in": "r²SCAN", "starting_structure": "a calculated one from the Alexandria database"}, "ground_state": {"method": "r²SCAN", "program": "dft", "energy_above_hull_meV_per_atom": 148, "magnetic_order": "ferromagnetic"}, "notes_on_the_results": {"notes": ["Spin–orbit coupling is added to the collinear state by second variation. In r²SCAN the spin moments within atomic spheres are Ni 0.42, Co 1.34 μB. The magnetic atoms are taken to be those of Co.", "The easy axis is c. Spins at right angles to it, along a, cost 0.167 meV per magnetic atom more, so K = 0.53 MJ/m³, to within about 0.05 from the k-points and how they are summed.", "In meV per magnetic atom, the energy along a less that along c is made of +0.164 from spin–orbit coupling in second variation with smearing, −0.002 from removing the smearing and +0.005 from the dipolar fields between the atoms (without a sample's shape). Half the change in each element's spin–orbit energy is Ni +0.002, Co +0.058, Sb +0.099. That splits what two elements cause together equally between them, and would add up to the first part if second order were exact.", "Orbital moments are means over a site's atoms, projected on orthogonalised (Löwdin) atomic orbitals, in second variation, and positive where parallel to the atom's spin.", "The dipolar part is summed over the spin density of the run without spin–orbit coupling. It leaves out each atom's field on itself, taking an atom to be all the points that lie nearest to it.", "In its projected form, r²SCAN sees the spin density only along the direction that is being tested, so a tilt of the spins away from that direction has no exchange field. Symmetry lets the spins cant when they lie along some of these directions. The projected form leaves out the energy of that canting, which can exceed the whole anisotropy, and reverse its sign.", "The finest k-mesh has 18,522 points. The directions' energies are summed on it by tetrahedra, which have no smearing but converge more slowly with the k-mesh. The density, the spin and orbital moments and the elements' shares have a Gaussian smearing of 0.1 eV. The PAW data and the cutoff, of 561 eV, are the defaults of the DFT code."]}, "run_times": {"this_property": ["r²SCAN single point (4 atoms, 686 k-points, spin-polarised): 8 s on 4 vCPUs (Intel Xeon).", "NumPy and SciPy, dipolar sum over the spin density: 1 s on 4 vCPUs (Intel Xeon).", "r²SCAN single point with force-theorem magnetic anisotropy, continued from the converged state, 2 runs (4 atoms, 686 k-points, spin-polarised): 59 s (5,488-point k-mesh for the non-self-consistent bands) and 2.3 min (18,522-point k-mesh for the non-self-consistent bands) on 4 vCPUs (Intel Xeon).", "Together these used 14 vCPU-minutes."]}}